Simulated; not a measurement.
{"formula": "PtAu2", "space_group": "I4/mmm", "property": "optical response and colour of a metal", "method": {"name": "r²SCAN", "program": "dft", "known_error": "In our tests on 21 metals, its reflectance near 633 nm missed the measured one by 4 percentage points in the median, but by 19 to 28 in copper, TiN and AuAl₂, and in an earlier test by 38 in VN."}, "notes": ["The spectrum is that of independent particles, without local fields or spin–orbit coupling. The free electrons' damping isn't calculated, but taken as 0.1 eV. The transitions between bands are smeared by 0.1 eV, and their lifetimes, which would smooth peaks and dips, are left out.", "A reflectance is a flat surface's at normal incidence, and the colour is that of its mirror reflection in daylight. They and ε are means over polarisations. The film is free-standing and has that mean ε, and the sunlight is AM1.5G. The sphere is far smaller than the wavelength, and a value for a range is a mean over photon energy.", "r²SCAN puts the filled d bands of Au too high, so any transitions from them begin too low, in a true metal by some tenths of an eV.", "The lowest plasmon is taken as the first energy at which ε₁ rises through zero with an ε₂ under 2, or under 5 if that zero is sharp."], "caution": "The crystal's structure or ground state is in some doubt; see the notes after the results.", "structure": {"cell": {"a": 2.862, "c": 12.228}, "sites": [["Pt", "2a", 0, 0, 0], ["Au", "4e", 0, 0, 0.3361]], "relaxed_in": "r²SCAN", "starting_structure": "a calculated one from the Alexandria database"}, "values": {"unscreened_plasma_energy_of_free_electrons_eV": 7.2, "least_unscreened_plasma_energy_over_polarisations_eV": 6.75, "polarisation_of_plasmon_and_onset": "none, as they are those of the mean ε", "lowest_plasmon_eV": null, "interband_onset_eV": null, "reflectance_percent": {"450 nm": 57, "550 nm": 61, "633 nm": 65, "650 nm": 66}, "permittivity_at_633_nm": {"ε1": -10, "ε2": 18}, "interband_ε2": {"0.5 eV": 19, "0.75 eV": 17, "1 eV": 24, "1.25 eV": 24, "1.5 eV": 22, "2 eV": 17, "3 eV": 10, "5 eV": 5.4}, "plasmonic_quality_−ε1/ε2_at_633_nm": 0.57, "colour_CIELAB": {"L*": 82, "a*": 2, "b*": 5, "C*": 5}, "sunlight_absorbed_by_an_opaque_piece_percent": 32, "daylight_through_a_10_nm_film_percent": 27, "width_of_hyperbolic_range_eV": 0.0, "absorption_of_a_small_sphere_in_water_um2_per_um3": {"400 to 700 nm": 19, "700 to 1350 nm": 4.6}, "mean_interband_ε2_from_800_to_2500_nm": 21}, "ground_state": {"method": "r²SCAN", "program": "dft", "energy_above_hull_meV_per_atom": 31, "magnetic_order": "none"}, "notes_on_the_results": {"notes": ["The free electrons' plasma energy is 7.20 eV (7.4 across c and 6.7 along c). The mean ε₁ first rises through zero at 5.32 eV, but with an ε₂ of 5.0 that is too damped to count as a plasmon. With such a loss a zero counts only if its width is under a fifth of its energy, and this one's width is more than that energy. The mean ε has no plasmon up to 24 eV.", "Up to 8 eV, the mean ε₂ of the transitions between bands has a local peak of 24 at 1.1 eV. It is already over 1 at 0.3 eV, the lowest energy that is looked at, so no onset is given.", "At 633 nm, depending on the polarisation, it reflects 67% across c and 62% along c, a contrast of 4 points by the unrounded values.", "The absorption of a small sphere of it in water has no strong, clear peak between 0.5 and 5 eV, but rises to 74 μm² per μm³ by 5 eV. The sphere's plasmon needs ε₁ near −3.5 and a small ε₂.", "From 5.19 eV to 5.40 eV, ε₁ is negative for one polarisation and positive for another. But to count as hyperbolic it has to be larger in size than ε₂ in both, and no such range is 0.05 eV wide. Within that stretch it comes nearest at 5.27 eV, where ε is −0.14 + 5.1i across c and 0.13 + 4.8i along c.", "The remaining notes are on the crystal's structure and ground state.", "Another structure of this formula, one from Alexandria in space group P-3m1, lies 18 meV per atom below the crystal."]}, "run_times": {"this_property": ["r²SCAN single point with independent-particle optics (3 atoms, 1,125 k-points, 51 bands, k·p interpolation between the k-points): 17 s on 4 vCPUs (AMD EPYC)."]}}